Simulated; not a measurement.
{"material": "amorphous Ho₀.₆Hf₀.₄O₁.₇ on GaN", "family": "amorphous insulators on GaN and silicon carbide", "design": {"channel": "GaN", "host": "Ho", "guest": "Hf", "share": 0.4, "nitrogen": 0}, "what": "one periodic stack of amorphous Ho₀.₆Hf₀.₄O₁.₇ and GaN(0001), with two interfaces", "formula": "Ga120Hf16Ho24H18N120O77", "method": "Quenched from the melt with the learned potential PET-MAD, and partly relaxed in r²SCAN (our DFT code) with the channel's inner planes held. The barriers use this stack's line-up, HSE06 edges for the channel, and dielectric-dependent PBE0 edges for the vibrating glass. The channel is two mirrored halves, whose backs are capped with hydrogen and face each other across a gap.", "check_against_measurements": {"summary": "Barriers for holes were compared with 18 photoemission values from three groups, mostly of simple oxides on GaN. A change of insulator within one group's values was 0.63 eV off, against 1.03 eV for predicting no change, but among the metal oxides alone it was hardly better than predicting no change. Barriers for electrons failed the same check (1.6 eV off, no better than no change), and oxynitrides, the interface's own dipole and the other properties are unchecked.", "properties": {"barrier for holes": {"bar": "missed, with an error in a change of 0.63 eV, where 0.5 was allowed and predicting no change gives 1.03", "least_change_taken_as_resolved": "0.65 eV"}}, "failed": {"barrier for electrons": "an error in a change of 1.63 eV, against a bar of 0.50 and 1.60 for predicting no change"}}, "known_limit": "Against 12 measured cases on GaN and SiC, ten of this method's conduction edges were within about 0.8 eV, as often high as low. MgO's was about 3 eV too low, and that of an oxide of Al and Ti 1.5 eV too high. So a change in the barrier for electrons between insulators was no better than predicting none. Where our DFT code holds a lanthanide's 4f shell in the core, it uses pslibrary's PAW files with an added f projector. That projector was set by agreement with VASP, so a repeat in VASP isn't wholly independent.", "caveats": ["The learned potential treated Ho as Y. DFT has Ho with its 4f shell in the core, so the edges leave out any 4f levels.", "By our own rule, a cell is partly crystallised if its cations' strongest Bragg peak is over half a perfect crystal's. Glassy ones have 0.15 to 0.4 of it, and some lie between.", "The hybrid's gaps of these glasses can miss those of real films by about 2 eV either way. Silica's is 9.9 eV against a measured 8.9 (Afanas'ev and Stesmans, 2000), and MgO's barriers on GaN are 2.3 eV for holes and 0.1 for electrons, against a measured 1.2 and 2.8 (Supardan and colleagues, 2019)."], "quench_ps": 13.8, "partly_crystallised": false, "strongest_bragg_peak_of_the_cations": 0.464, "barriers_ev": {"electrons": 1.898, "holes": 0.966}, "r2scan_gap_at_one_k_point_ev": 2.405, "largest_force_left_ev_angstrom": 0.023, "structure_from_learned_potential": {"lattice_angstrom": [[9.567, 5.524, 0.0], [-9.567, 5.524, 0.0], [0.0, 0.0, 47.793]], "sites_fractional": [["Ga", 0.9996, 0.5058, 0.5845], ["Ga", 0.1645, 0.8332, 0.5895], ["Ga", 0.9949, 0.9956, 0.5888], ["Ga", 0.1636, 0.3356, 0.5889], ["Ga", 0.3325, 0.6669, 0.5844], ["Ga", 0.332, 0.1679, 0.5856], ["Ga", 0.5003, 0.5076, 0.5878], ["Ga", 0.6668, 0.835, 0.5876], ["Ga", 0.4961, 0.9938, 0.5868], ["Ga", 0.6655, 0.3341, 0.5855], ["Ga", 0.8303, 0.6652, 0.5867], ["Ga", 0.8303, 0.1674, 0.5854], ["N", 0.1676, 0.6724, 0.5728], ["N", 0.3315, 0.9997, 0.5742], ["N", 0.1618, 0.1663, 0.5751], ["N", 0.3296, 0.4969, 0.5736], ["N", 0.5012, 0.8323, 0.5725], ["N", 0.4986, 0.3366, 0.5741], ["N", 0.6669, 0.6698, 0.5734], ["N", 0.8335, 0.0002, 0.5738], ["N", 0.6609, 0.1649, 0.5734], ["N", 0.83, 0.4996, 0.5724], ["N", 0.9986, 0.8327, 0.5744], ["N", 0.9989, 0.3362, 0.5735], ["Ga", 0.1671, 0.6685, 0.5323], ["Ga", 0.3328, 0.9992, 0.5331], ["Ga", 0.1651, 0.1666, 0.5334], ["Ga", 0.3328, 0.4988, 0.5328], ["Ga", 0.501, 0.8335, 0.5323], ["Ga", 0.4999, 0.3342, 0.5328], ["Ga", 0.6667, 0.6672, 0.5328], ["Ga", 0.8334, 0.9992, 0.5329], ["Ga", 0.6656, 0.1661, 0.5325], ["Ga", 0.8328, 0.5002, 0.532], ["Ga", 0.0003, 0.8335, 0.5334], ["Ga", 0.0005, 0.3337, 0.5327], ["N", 0.0, 0.5, 0.5193], ["N", 0.1667, 0.8333, 0.5193], ["N", 0.0, 0.0, 0.5193], ["N", 0.1667, 0.3333, 0.5193], ["N", 0.3333, 0.6667, 0.5193], ["N", 0.3333, 0.1667, 0.5193], ["N", 0.5, 0.5, 0.5193], ["N", 0.6667, 0.8333, 0.5193], ["N", 0.5, 0.0, 0.5193], ["N", 0.6667, 0.3333, 0.5193], ["N", 0.8333, 0.6667, 0.5193], ["N", 0.8333, 0.1667, 0.5193], ["Ga", 0.0, 0.5, 0.4784], ["Ga", 0.1667, 0.8333, 0.4784], ["Ga", 0.0, 0.0, 0.4784], ["Ga", 0.1667, 0.3333, 0.4784], ["Ga", 0.3333, 0.6667, 0.4784], ["Ga", 0.3333, 0.1667, 0.4784], ["Ga", 0.5, 0.5, 0.4784], ["Ga", 0.6667, 0.8333, 0.4784], ["Ga", 0.5, 0.0, 0.4784], ["Ga", 0.6667, 0.3333, 0.4784], ["Ga", 0.8333, 0.6667, 0.4784], ["Ga", 0.8333, 0.1667, 0.4784], ["N", 0.1667, 0.6667, 0.465], ["N", 0.3333, 1.0, 0.465], ["N", 0.1667, 0.1667, 0.465], ["N", 0.3333, 0.5, 0.465], ["N", 0.5, 0.8333, 0.465], ["N", 0.5, 0.3333, 0.465], ["N", 0.6667, 0.6667, 0.465], ["N", 0.8333, 1.0, 0.465], ["N", 0.6667, 0.1667, 0.465], ["N", 0.8333, 0.5, 0.465], ["N", 0.0, 0.8333, 0.465], ["N", 1.0, 0.3333, 0.465], ["Ga", 0.1667, 0.6667, 0.424], ["Ga", 0.3333, 1.0, 0.424], ["Ga", 0.1667, 0.1667, 0.424], ["Ga", 0.3333, 0.5, 0.424], ["Ga", 0.5, 0.8333, 0.424], ["Ga", 0.5, 0.3333, 0.424], ["Ga", 0.6667, 0.6667, 0.424], ["Ga", 0.8333, 1.0, 0.424], ["Ga", 0.6667, 0.1667, 0.424], ["Ga", 0.8333, 0.5, 0.424], ["Ga", 0.0, 0.8333, 0.424], ["Ga", 1.0, 0.3333, 0.424], ["N", 0.0, 0.5, 0.4106], ["N", 0.1667, 0.8333, 0.4106], ["N", 0.0, 0.0, 0.4106], ["N", 0.1667, 0.3333, 0.4106], ["N", 0.3333, 0.6667, 0.4106], ["N", 0.3333, 0.1667, 0.4106], ["N", 0.5, 0.5, 0.4106], ["N", 0.6667, 0.8333, 0.4106], ["N", 0.5, 0.0, 0.4106], ["N", 0.6667, 0.3333, 0.4106], ["N", 0.8333, 0.6667, 0.4106], ["N", 0.8333, 0.1667, 0.4106], ["Ga", 0.0, 0.5, 0.3697], ["Ga", 0.1667, 0.8333, 0.3697], ["Ga", 0.0, 0.0, 0.3697], ["Ga", 0.1667, 0.3333, 0.3697], ["Ga", 0.3333, 0.6667, 0.3697], ["Ga", 0.3333, 0.1667, 0.3697], ["Ga", 0.5, 0.5, 0.3697], ["Ga", 0.6667, 0.8333, 0.3697], ["Ga", 0.5, 0.0, 0.3697], ["Ga", 0.6667, 0.3333, 0.3697], ["Ga", 0.8333, 0.6667, 0.3697], ["Ga", 0.8333, 0.1667, 0.3697], ["N", 0.1667, 0.6667, 0.3563], ["N", 0.3333, 1.0, 0.3563], ["N", 0.1667, 0.1667, 0.3563], ["N", 0.3333, 0.5, 0.3563], ["N", 0.5, 0.8333, 0.3563], ["N", 0.5, 0.3333, 0.3563], ["N", 0.6667, 0.6667, 0.3563], ["N", 0.8333, 1.0, 0.3563], ["N", 0.6667, 0.1667, 0.3563], ["N", 0.8333, 0.5, 0.3563], ["N", 0.0, 0.8333, 0.3563], ["N", 1.0, 0.3333, 0.3563], ["H", 0.3333, 1.0, 0.335], ["H", 0.1667, 0.1667, 0.335], ["H", 0.3333, 0.5, 0.335], ["H", 0.5, 0.8333, 0.335], ["H", 0.6667, 0.6667, 0.335], ["H", 0.6667, 0.1667, 0.335], ["H", 0.8333, 0.5, 0.335], ["H", 0.0, 0.8333, 0.335], ["H", 1.0, 0.3333, 0.335], ["Ga", 0.0014, 0.5021, 0.0009], ["Ga", 0.1669, 0.8332, 0.0], ["Ga", 0.0024, 0.0016, 0.001], ["Ga", 0.1692, 0.3351, 0.0008], ["Ga", 0.3318, 0.6668, 0.9994], ["Ga", 0.3348, 0.1685, 0.0], ["Ga", 0.5033, 0.504, 0.999], ["Ga", 0.6666, 0.8308, 0.0004], ["Ga", 0.5031, 0.0014, 0.0004], ["Ga", 0.6693, 0.3353, 0.9999], ["Ga", 0.8345, 0.6673, 0.9987], ["Ga", 0.8349, 0.1677, 0.0025], ["N", 0.1675, 0.6677, 0.014], ["N", 0.3353, 0.002, 0.0132], ["N", 0.169, 0.1684, 0.0138], ["N", 0.3362, 0.5012, 0.0132], ["N", 0.5005, 0.8329, 0.0129], ["N", 0.5015, 0.3362, 0.0126], ["N", 0.6676, 0.6662, 0.0136], ["N", 0.8331, 0.9992, 0.0138], ["N", 0.6686, 0.1686, 0.0142], ["N", 0.8343, 0.5015, 0.0133], ["N", 0.0001, 0.8339, 0.0131], ["N", 0.0022, 0.3344, 0.014], ["Ga", 0.1672, 0.6669, 0.0544], ["Ga", 0.3335, 0.0002, 0.0541], ["Ga", 0.1673, 0.167, 0.0545], ["Ga", 0.3343, 0.5005, 0.0541], ["Ga", 0.5, 0.8331, 0.054], ["Ga", 0.5002, 0.3341, 0.0539], ["Ga", 0.6669, 0.6663, 0.0542], ["Ga", 0.8332, 0.9995, 0.0546], ["Ga", 0.6665, 0.1671, 0.0547], ["Ga", 0.8334, 0.5004, 0.0541], ["Ga", 0.9998, 0.8329, 0.0541], ["Ga", 0.0007, 0.3339, 0.0547], ["N", 0.0, 0.5, 0.0677], ["N", 0.1667, 0.8333, 0.0677], ["N", 0.0, 0.0, 0.0677], ["N", 0.1667, 0.3333, 0.0677], ["N", 0.3333, 0.6667, 0.0677], ["N", 0.3333, 0.1667, 0.0677], ["N", 0.5, 0.5, 0.0677], ["N", 0.6667, 0.8333, 0.0677], ["N", 0.5, 0.0, 0.0677], ["N", 0.6667, 0.3333, 0.0677], ["N", 0.8333, 0.6667, 0.0677], ["N", 0.8333, 0.1667, 0.0677], ["Ga", 0.0, 0.5, 0.1087], ["Ga", 0.1667, 0.8333, 0.1087], ["Ga", 0.0, 0.0, 0.1087], ["Ga", 0.1667, 0.3333, 0.1087], ["Ga", 0.3333, 0.6667, 0.1087], ["Ga", 0.3333, 0.1667, 0.1087], ["Ga", 0.5, 0.5, 0.1087], ["Ga", 0.6667, 0.8333, 0.1087], ["Ga", 0.5, 0.0, 0.1087], ["Ga", 0.6667, 0.3333, 0.1087], ["Ga", 0.8333, 0.6667, 0.1087], ["Ga", 0.8333, 0.1667, 0.1087], ["N", 0.1667, 0.6667, 0.1221], ["N", 0.3333, 1.0, 0.1221], ["N", 0.1667, 0.1667, 0.1221], ["N", 0.3333, 0.5, 0.1221], ["N", 0.5, 0.8333, 0.1221], ["N", 0.5, 0.3333, 0.1221], ["N", 0.6667, 0.6667, 0.1221], ["N", 0.8333, 1.0, 0.1221], ["N", 0.6667, 0.1667, 0.1221], ["N", 0.8333, 0.5, 0.1221], ["N", 0.0, 0.8333, 0.1221], ["N", 1.0, 0.3333, 0.1221], ["Ga", 0.1667, 0.6667, 0.163], ["Ga", 0.3333, 1.0, 0.163], ["Ga", 0.1667, 0.1667, 0.163], ["Ga", 0.3333, 0.5, 0.163], ["Ga", 0.5, 0.8333, 0.163], ["Ga", 0.5, 0.3333, 0.163], ["Ga", 0.6667, 0.6667, 0.163], ["Ga", 0.8333, 1.0, 0.163], ["Ga", 0.6667, 0.1667, 0.163], ["Ga", 0.8333, 0.5, 0.163], ["Ga", 0.0, 0.8333, 0.163], ["Ga", 1.0, 0.3333, 0.163], ["N", 0.0, 0.5, 0.1764], ["N", 0.1667, 0.8333, 0.1764], ["N", 0.0, 0.0, 0.1764], ["N", 0.1667, 0.3333, 0.1764], ["N", 0.3333, 0.6667, 0.1764], ["N", 0.3333, 0.1667, 0.1764], ["N", 0.5, 0.5, 0.1764], ["N", 0.6667, 0.8333, 0.1764], ["N", 0.5, 0.0, 0.1764], ["N", 0.6667, 0.3333, 0.1764], ["N", 0.8333, 0.6667, 0.1764], ["N", 0.8333, 0.1667, 0.1764], ["Ga", 0.0, 0.5, 0.2174], ["Ga", 0.1667, 0.8333, 0.2174], ["Ga", 0.0, 0.0, 0.2174], ["Ga", 0.1667, 0.3333, 0.2174], ["Ga", 0.3333, 0.6667, 0.2174], ["Ga", 0.3333, 0.1667, 0.2174], ["Ga", 0.5, 0.5, 0.2174], ["Ga", 0.6667, 0.8333, 0.2174], ["Ga", 0.5, 0.0, 0.2174], ["Ga", 0.6667, 0.3333, 0.2174], ["Ga", 0.8333, 0.6667, 0.2174], ["Ga", 0.8333, 0.1667, 0.2174], ["N", 0.1667, 0.6667, 0.2308], ["N", 0.3333, 1.0, 0.2308], ["N", 0.1667, 0.1667, 0.2308], ["N", 0.3333, 0.5, 0.2308], ["N", 0.5, 0.8333, 0.2308], ["N", 0.5, 0.3333, 0.2308], ["N", 0.6667, 0.6667, 0.2308], ["N", 0.8333, 1.0, 0.2308], ["N", 0.6667, 0.1667, 0.2308], ["N", 0.8333, 0.5, 0.2308], ["N", 0.0, 0.8333, 0.2308], ["N", 1.0, 0.3333, 0.2308], ["H", 0.3333, 1.0, 0.2521], ["H", 0.1667, 0.1667, 0.2521], ["H", 0.3333, 0.5, 0.2521], ["H", 0.5, 0.8333, 0.2521], ["H", 0.6667, 0.6667, 0.2521], ["H", 0.6667, 0.1667, 0.2521], ["H", 0.8333, 0.5, 0.2521], ["H", 0.0, 0.8333, 0.2521], ["H", 1.0, 0.3333, 0.2521], ["O", 0.6631, 0.8324, 0.6268], ["Ho", 0.9033, 0.6759, 0.809], ["O", 0.0815, 0.8939, 0.7966], ["O", 0.1662, 0.8594, 0.6278], ["O", 0.5373, 0.1918, 0.8486], ["O", 0.3257, 0.8217, 0.9123], ["O", 0.0064, 0.5488, 0.6223], ["Hf", 0.6712, 0.1712, 0.9379], ["O", 0.5961, 0.8387, 0.7864], ["Ho", 0.972, 0.1657, 0.6515], ["O", 0.5086, 0.5225, 0.6258], ["O", 0.6894, 0.8298, 0.9616], ["Hf", 0.8333, 0.9921, 0.9399], ["O", 0.0457, 0.3403, 0.7797], ["O", 0.0047, 0.4916, 0.9625], ["O", 0.7015, 0.6346, 0.7958], ["O", 0.1965, 0.2044, 0.8031], ["Hf", 0.6981, 0.673, 0.9331], ["O", 0.264, 0.4951, 0.7408], ["Ho", 0.8312, 0.4732, 0.8843], ["Ho", 0.6513, 0.1368, 0.6502], ["O", 0.5239, 0.1672, 0.9142], ["O", 0.5266, 0.9474, 0.6787], ["Hf", 0.2175, 0.3129, 0.769], ["O", 0.6812, 0.5158, 0.9087], ["Ho", 0.7114, 0.8251, 0.8226], ["Ho", 0.1292, 0.6703, 0.9311], ["O", 0.1068, 0.1095, 0.6757], ["Ho", 0.5132, 0.3434, 0.9319], ["O", 0.1733, 0.8307, 0.9621], ["O", 0.3029, 0.0348, 0.6829], ["Hf", 0.0703, 0.0323, 0.824], ["O", 0.8895, 0.0097, 0.8071], ["O", 0.3199, 0.6482, 0.9616], ["O", 0.8303, 0.2821, 0.8567], ["O", 0.9613, 0.4949, 0.7216], ["O", 0.8577, 0.8704, 0.7037], ["O", 0.6274, 0.2863, 0.6789], ["O", 0.3107, 0.6705, 0.6783], ["O", 0.8452, 0.3252, 0.9155], ["Ho", 0.4908, 0.3579, 0.6484], ["Ho", 0.6825, 0.928, 0.7092], ["Hf", 0.19, 0.0224, 0.6484], ["O", 0.8117, 0.4978, 0.8383], ["O", 0.4978, 0.9655, 0.625], ["O", 0.3238, 0.344, 0.9177], ["Ho", 0.09, 0.5251, 0.7581], ["O", 0.8184, 0.1608, 0.6233], ["Hf", 0.349, 0.5316, 0.9342], ["O", 0.4124, 0.0267, 0.7949], ["O", 0.6448, 0.3181, 0.7377], ["O", 0.3999, 0.5012, 0.7879], ["O", 0.9815, 0.6446, 0.7683], ["O", 0.991, 0.9881, 0.6289], ["Hf", 0.5779, 0.1587, 0.7674], ["Ho", 0.3363, 0.9893, 0.9356], ["O", 0.838, 0.1685, 0.9625], ["O", 0.1973, 0.9788, 0.8493], ["Ho", 0.8582, 0.1181, 0.8746], ["Ho", 0.4228, 0.5682, 0.7062], ["O", 0.5917, 0.7371, 0.6777], ["Hf", 0.7086, 0.2958, 0.8273], ["O", 0.5131, 0.6677, 0.9122], ["O", 0.142, 0.3421, 0.628], ["O", 0.3797, 0.3003, 0.7506], ["O", 0.6585, 0.3188, 0.9616], ["O", 0.569, 0.603, 0.7421], ["O", 0.721, 0.112, 0.7406], ["Hf", 0.1696, 0.1679, 0.9352], ["O", 0.2768, 0.7172, 0.7729], ["Ho", 0.5105, 0.8477, 0.8892], ["O", 0.821, 0.6462, 0.6252], ["Ho", 0.8727, 0.1302, 0.7748], ["O", 0.3275, 0.1731, 0.9607], ["O", 0.3305, 0.6665, 0.6229], ["O", 0.7003, 0.0256, 0.9142], ["Ho", 0.2229, 0.8816, 0.7693], ["O", 0.7265, 0.1815, 0.7959], ["O", 0.0073, 0.0311, 0.9626], ["Hf", 0.444, 0.6916, 0.7662], ["O", 0.5106, 0.5192, 0.9588], ["O", 0.8974, 0.8117, 0.8412], ["O", 0.4126, 0.0363, 0.7382], ["O", 0.8376, 0.8531, 0.9133], ["O", 0.472, 0.787, 0.728], ["Ho", 0.0682, 0.0138, 0.7154], ["O", 0.0572, 0.1449, 0.7472], ["Ho", 0.7845, 0.7679, 0.6569], ["Ho", 0.0188, 0.8816, 0.8818], ["O", 0.8026, 0.1179, 0.6825], ["O", 0.4181, 0.3849, 0.688], ["O", 0.175, 0.0213, 0.9136], ["O", 0.5202, 0.0192, 0.9621], ["O", 0.3318, 0.1753, 0.6254], ["Ho", 0.7964, 0.2945, 0.7082], ["O", 0.1626, 0.4919, 0.9159], ["O", 0.4081, 0.867, 0.8524], ["O", 0.0192, 0.0748, 0.8623], ["O", 0.9971, 0.6725, 0.8962], ["O", 0.1688, 0.3367, 0.9614], ["Ho", 0.4528, 0.2354, 0.7126], ["O", 0.1175, 0.8389, 0.7245], ["O", 0.8191, 0.6609, 0.961], ["O", 0.6723, 0.3396, 0.6255], ["O", 0.6892, 0.9208, 0.8599], ["O", 0.9307, 0.3936, 0.6669], ["Hf", 0.4862, 0.7948, 0.6485], ["Ho", 0.9058, 0.6536, 0.7252], ["Hf", 0.8399, 0.4934, 0.6476], ["O", 0.9946, 0.1684, 0.9176], ["Hf", 0.3815, 0.0097, 0.8371], ["O", 0.8275, 0.6066, 0.6793], ["Ho", 0.3379, 0.8689, 0.7044], ["Hf", 0.5524, 0.4717, 0.7739], ["O", 0.5991, 0.3265, 0.7918], ["Ho", 0.1518, 0.5236, 0.6486], ["Hf", 0.007, 0.345, 0.9386]]}, "structure_after_r2scan": {"lattice_angstrom": [[9.567, 5.524, 0.0], [-9.567, 5.524, 0.0], [0.0, 0.0, 47.793]], "sites_fractional": [["Ga", 0.0005, 0.5049, 0.5849], ["Ga", 0.1647, 0.8321, 0.5895], ["Ga", 0.9957, 0.9944, 0.5892], ["Ga", 0.1644, 0.3345, 0.589], ["Ga", 0.3333, 0.666, 0.5846], ["Ga", 0.3333, 0.1669, 0.5858], ["Ga", 0.5, 0.5056, 0.5881], ["Ga", 0.6681, 0.8334, 0.5878], ["Ga", 0.4972, 0.992, 0.5872], ["Ga", 0.667, 0.3321, 0.5858], ["Ga", 0.8296, 0.6623, 0.5875], ["Ga", 0.8316, 0.1655, 0.5857], ["N", 0.1683, 0.6714, 0.573], ["N", 0.3326, 0.9985, 0.5744], ["N", 0.1629, 0.1652, 0.5753], ["N", 0.33, 0.4961, 0.5736], ["N", 0.5023, 0.8309, 0.5727], ["N", 0.5001, 0.3353, 0.5743], ["N", 0.6672, 0.6677, 0.5736], ["N", 0.8344, 0.9987, 0.5739], ["N", 0.6621, 0.1631, 0.5735], ["N", 0.8311, 0.4984, 0.5727], ["N", 0.9979, 0.8306, 0.5748], ["N", 0.9996, 0.3354, 0.5737], ["Ga", 0.1672, 0.6684, 0.5325], ["Ga", 0.3331, 0.9991, 0.5332], ["Ga", 0.1652, 0.1664, 0.5336], ["Ga", 0.3328, 0.4987, 0.5329], ["Ga", 0.5012, 0.8334, 0.5324], ["Ga", 0.5002, 0.3342, 0.533], ["Ga", 0.6668, 0.667, 0.5331], ["Ga", 0.8336, 0.999, 0.5331], ["Ga", 0.6657, 0.1659, 0.5327], ["Ga", 0.8329, 0.5003, 0.5323], ["Ga", 0.9999, 0.8331, 0.5336], ["Ga", 0.0006, 0.3337, 0.5329], ["N", 0.0, 0.5, 0.5193], ["N", 0.1667, 0.8333, 0.5193], ["N", 0.0, 0.0, 0.5193], ["N", 0.1667, 0.3333, 0.5193], ["N", 0.3333, 0.6667, 0.5193], ["N", 0.3333, 0.1667, 0.5193], ["N", 0.5, 0.5, 0.5193], ["N", 0.6667, 0.8333, 0.5193], ["N", 0.5, 0.0, 0.5193], ["N", 0.6667, 0.3333, 0.5193], ["N", 0.8333, 0.6667, 0.5193], ["N", 0.8333, 0.1667, 0.5193], ["Ga", 0.0, 0.5, 0.4784], ["Ga", 0.1667, 0.8333, 0.4784], ["Ga", 0.0, 0.0, 0.4784], ["Ga", 0.1667, 0.3333, 0.4784], ["Ga", 0.3333, 0.6667, 0.4784], ["Ga", 0.3333, 0.1667, 0.4784], ["Ga", 0.5, 0.5, 0.4784], ["Ga", 0.6667, 0.8333, 0.4784], ["Ga", 0.5, 0.0, 0.4784], ["Ga", 0.6667, 0.3333, 0.4784], ["Ga", 0.8333, 0.6667, 0.4784], ["Ga", 0.8333, 0.1667, 0.4784], ["N", 0.1667, 0.6667, 0.465], ["N", 0.3333, 1.0, 0.465], ["N", 0.1667, 0.1667, 0.465], ["N", 0.3333, 0.5, 0.465], ["N", 0.5, 0.8333, 0.465], ["N", 0.5, 0.3333, 0.465], ["N", 0.6667, 0.6667, 0.465], ["N", 0.8333, 1.0, 0.465], ["N", 0.6667, 0.1667, 0.465], ["N", 0.8333, 0.5, 0.465], ["N", 0.0, 0.8333, 0.465], ["N", 1.0, 0.3333, 0.465], ["Ga", 0.1667, 0.6667, 0.424], ["Ga", 0.3333, 1.0, 0.424], ["Ga", 0.1667, 0.1667, 0.424], ["Ga", 0.3333, 0.5, 0.424], ["Ga", 0.5, 0.8333, 0.424], ["Ga", 0.5, 0.3333, 0.424], ["Ga", 0.6667, 0.6667, 0.424], ["Ga", 0.8333, 1.0, 0.424], ["Ga", 0.6667, 0.1667, 0.424], ["Ga", 0.8333, 0.5, 0.424], ["Ga", 0.0, 0.8333, 0.424], ["Ga", 1.0, 0.3333, 0.424], ["N", 0.0, 0.5, 0.4106], ["N", 0.1667, 0.8333, 0.4106], ["N", 0.0, 0.0, 0.4106], ["N", 0.1667, 0.3333, 0.4106], ["N", 0.3333, 0.6667, 0.4106], ["N", 0.3333, 0.1667, 0.4106], ["N", 0.5, 0.5, 0.4106], ["N", 0.6667, 0.8333, 0.4106], ["N", 0.5, 0.0, 0.4106], ["N", 0.6667, 0.3333, 0.4106], ["N", 0.8333, 0.6667, 0.4106], ["N", 0.8333, 0.1667, 0.4106], ["Ga", 0.0, 0.5, 0.3697], ["Ga", 0.1667, 0.8333, 0.3697], ["Ga", 0.0, 0.0, 0.3697], ["Ga", 0.1667, 0.3333, 0.3697], ["Ga", 0.3333, 0.6667, 0.3697], ["Ga", 0.3333, 0.1667, 0.3697], ["Ga", 0.5, 0.5, 0.3697], ["Ga", 0.6667, 0.8333, 0.3697], ["Ga", 0.5, 0.0, 0.3697], ["Ga", 0.6667, 0.3333, 0.3697], ["Ga", 0.8333, 0.6667, 0.3697], ["Ga", 0.8333, 0.1667, 0.3697], ["N", 0.1667, 0.6667, 0.3563], ["N", 0.3333, 1.0, 0.3563], ["N", 0.1667, 0.1667, 0.3563], ["N", 0.3333, 0.5, 0.3563], ["N", 0.5, 0.8333, 0.3563], ["N", 0.5, 0.3333, 0.3563], ["N", 0.6667, 0.6667, 0.3563], ["N", 0.8333, 1.0, 0.3563], ["N", 0.6667, 0.1667, 0.3563], ["N", 0.8333, 0.5, 0.3563], ["N", 0.0, 0.8333, 0.3563], ["N", 1.0, 0.3333, 0.3563], ["H", 0.3333, 1.0, 0.335], ["H", 0.1667, 0.1667, 0.335], ["H", 0.3333, 0.5, 0.335], ["H", 0.5, 0.8333, 0.335], ["H", 0.6667, 0.6667, 0.335], ["H", 0.6667, 0.1667, 0.335], ["H", 0.8333, 0.5, 0.335], ["H", 0.0, 0.8333, 0.335], ["H", 1.0, 0.3333, 0.335], ["Ga", 0.0019, 0.5021, 0.0005], ["Ga", 0.1673, 0.8325, 0.9995], ["Ga", 0.0024, 0.0015, 0.0008], ["Ga", 0.1691, 0.3348, 0.0005], ["Ga", 0.3319, 0.6664, 0.9993], ["Ga", 0.3347, 0.1678, 0.9998], ["Ga", 0.5033, 0.5039, 0.999], ["Ga", 0.6668, 0.8306, 0.0002], ["Ga", 0.5029, 0.0012, 0.0], ["Ga", 0.6693, 0.3347, 0.9997], ["Ga", 0.8342, 0.6669, 0.9987], ["Ga", 0.8346, 0.1674, 0.002], ["N", 0.1677, 0.6674, 0.0138], ["N", 0.3353, 0.0016, 0.013], ["N", 0.1692, 0.1684, 0.0136], ["N", 0.3362, 0.5008, 0.0131], ["N", 0.5008, 0.8329, 0.0127], ["N", 0.5016, 0.3359, 0.0124], ["N", 0.6677, 0.6662, 0.0135], ["N", 0.8334, 0.9993, 0.0136], ["N", 0.6687, 0.1683, 0.014], ["N", 0.8347, 0.5011, 0.0131], ["N", 0.0007, 0.8338, 0.0128], ["N", 0.0022, 0.3341, 0.0137], ["Ga", 0.1671, 0.6669, 0.0542], ["Ga", 0.3334, 0.0001, 0.0539], ["Ga", 0.1673, 0.1671, 0.0544], ["Ga", 0.3342, 0.5004, 0.054], ["Ga", 0.4999, 0.8331, 0.0539], ["Ga", 0.5002, 0.334, 0.0537], ["Ga", 0.6668, 0.6663, 0.0541], ["Ga", 0.8331, 0.9995, 0.0545], ["Ga", 0.6666, 0.167, 0.0545], ["Ga", 0.8335, 0.5004, 0.0539], ["Ga", 0.9999, 0.8328, 0.0539], ["Ga", 0.0007, 0.3339, 0.0545], ["N", 0.0, 0.5, 0.0677], ["N", 0.1667, 0.8333, 0.0677], ["N", 0.0, 0.0, 0.0677], ["N", 0.1667, 0.3333, 0.0677], ["N", 0.3333, 0.6667, 0.0677], ["N", 0.3333, 0.1667, 0.0677], ["N", 0.5, 0.5, 0.0677], ["N", 0.6667, 0.8333, 0.0677], ["N", 0.5, 0.0, 0.0677], ["N", 0.6667, 0.3333, 0.0677], ["N", 0.8333, 0.6667, 0.0677], ["N", 0.8333, 0.1667, 0.0677], ["Ga", 0.0, 0.5, 0.1087], ["Ga", 0.1667, 0.8333, 0.1087], ["Ga", 0.0, 0.0, 0.1087], ["Ga", 0.1667, 0.3333, 0.1087], ["Ga", 0.3333, 0.6667, 0.1087], ["Ga", 0.3333, 0.1667, 0.1087], ["Ga", 0.5, 0.5, 0.1087], ["Ga", 0.6667, 0.8333, 0.1087], ["Ga", 0.5, 0.0, 0.1087], ["Ga", 0.6667, 0.3333, 0.1087], ["Ga", 0.8333, 0.6667, 0.1087], ["Ga", 0.8333, 0.1667, 0.1087], ["N", 0.1667, 0.6667, 0.1221], ["N", 0.3333, 1.0, 0.1221], ["N", 0.1667, 0.1667, 0.1221], ["N", 0.3333, 0.5, 0.1221], ["N", 0.5, 0.8333, 0.1221], ["N", 0.5, 0.3333, 0.1221], ["N", 0.6667, 0.6667, 0.1221], ["N", 0.8333, 1.0, 0.1221], ["N", 0.6667, 0.1667, 0.1221], ["N", 0.8333, 0.5, 0.1221], ["N", 0.0, 0.8333, 0.1221], ["N", 1.0, 0.3333, 0.1221], ["Ga", 0.1667, 0.6667, 0.163], ["Ga", 0.3333, 1.0, 0.163], ["Ga", 0.1667, 0.1667, 0.163], ["Ga", 0.3333, 0.5, 0.163], ["Ga", 0.5, 0.8333, 0.163], ["Ga", 0.5, 0.3333, 0.163], ["Ga", 0.6667, 0.6667, 0.163], ["Ga", 0.8333, 1.0, 0.163], ["Ga", 0.6667, 0.1667, 0.163], ["Ga", 0.8333, 0.5, 0.163], ["Ga", 0.0, 0.8333, 0.163], ["Ga", 1.0, 0.3333, 0.163], ["N", 0.0, 0.5, 0.1764], ["N", 0.1667, 0.8333, 0.1764], ["N", 0.0, 0.0, 0.1764], ["N", 0.1667, 0.3333, 0.1764], ["N", 0.3333, 0.6667, 0.1764], ["N", 0.3333, 0.1667, 0.1764], ["N", 0.5, 0.5, 0.1764], ["N", 0.6667, 0.8333, 0.1764], ["N", 0.5, 0.0, 0.1764], ["N", 0.6667, 0.3333, 0.1764], ["N", 0.8333, 0.6667, 0.1764], ["N", 0.8333, 0.1667, 0.1764], ["Ga", 0.0, 0.5, 0.2174], ["Ga", 0.1667, 0.8333, 0.2174], ["Ga", 0.0, 0.0, 0.2174], ["Ga", 0.1667, 0.3333, 0.2174], ["Ga", 0.3333, 0.6667, 0.2174], ["Ga", 0.3333, 0.1667, 0.2174], ["Ga", 0.5, 0.5, 0.2174], ["Ga", 0.6667, 0.8333, 0.2174], ["Ga", 0.5, 0.0, 0.2174], ["Ga", 0.6667, 0.3333, 0.2174], ["Ga", 0.8333, 0.6667, 0.2174], ["Ga", 0.8333, 0.1667, 0.2174], ["N", 0.1667, 0.6667, 0.2308], ["N", 0.3333, 1.0, 0.2308], ["N", 0.1667, 0.1667, 0.2308], ["N", 0.3333, 0.5, 0.2308], ["N", 0.5, 0.8333, 0.2308], ["N", 0.5, 0.3333, 0.2308], ["N", 0.6667, 0.6667, 0.2308], ["N", 0.8333, 1.0, 0.2308], ["N", 0.6667, 0.1667, 0.2308], ["N", 0.8333, 0.5, 0.2308], ["N", 0.0, 0.8333, 0.2308], ["N", 1.0, 0.3333, 0.2308], ["H", 0.3333, 1.0, 0.2521], ["H", 0.1667, 0.1667, 0.2521], ["H", 0.3333, 0.5, 0.2521], ["H", 0.5, 0.8333, 0.2521], ["H", 0.6667, 0.6667, 0.2521], ["H", 0.6667, 0.1667, 0.2521], ["H", 0.8333, 0.5, 0.2521], ["H", 0.0, 0.8333, 0.2521], ["H", 1.0, 0.3333, 0.2521], ["O", 0.6668, 0.8268, 0.6269], ["Ho", 0.9085, 0.6665, 0.8091], ["O", 0.0958, 0.8821, 0.7988], ["O", 0.1664, 0.8597, 0.6277], ["O", 0.5364, 0.1824, 0.8474], ["O", 0.3294, 0.8214, 0.9124], ["O", 0.0089, 0.5458, 0.6229], ["Hf", 0.6696, 0.1699, 0.9372], ["O", 0.5985, 0.8265, 0.7866], ["Ho", 0.977, 0.1657, 0.652], ["O", 0.5029, 0.515, 0.626], ["O", 0.6897, 0.8302, 0.9614], ["Hf", 0.8328, 0.9905, 0.9395], ["O", 0.0515, 0.3326, 0.7782], ["O", 0.0081, 0.4923, 0.9622], ["O", 0.7097, 0.6278, 0.795], ["O", 0.1971, 0.1937, 0.8021], ["Hf", 0.6976, 0.671, 0.9327], ["O", 0.2696, 0.4876, 0.7399], ["Ho", 0.8296, 0.4709, 0.8843], ["Ho", 0.6571, 0.1321, 0.6505], ["O", 0.5216, 0.1673, 0.9141], ["O", 0.5322, 0.9428, 0.6788], ["Hf", 0.2228, 0.3037, 0.768], ["O", 0.6801, 0.512, 0.9086], ["Ho", 0.7166, 0.8169, 0.8222], ["Ho", 0.1325, 0.6698, 0.9303], ["O", 0.114, 0.1121, 0.6758], ["Ho", 0.5125, 0.3417, 0.9323], ["O", 0.176, 0.8287, 0.9617], ["O", 0.3042, 0.0301, 0.6835], ["Hf", 0.0725, 0.0226, 0.8238], ["O", 0.8925, 0.9941, 0.8049], ["O", 0.3207, 0.6462, 0.9615], ["O", 0.8282, 0.2709, 0.8569], ["O", 0.9672, 0.4883, 0.7215], ["O", 0.8669, 0.8719, 0.7022], ["O", 0.6389, 0.2855, 0.6788], ["O", 0.3174, 0.6649, 0.6784], ["O", 0.844, 0.3263, 0.9154], ["Ho", 0.4982, 0.3556, 0.6481], ["Ho", 0.6891, 0.924, 0.7087], ["Hf", 0.1943, 0.0225, 0.6487], ["O", 0.814, 0.4894, 0.8382], ["O", 0.5023, 0.9628, 0.6253], ["O", 0.3244, 0.3419, 0.9178], ["Ho", 0.0974, 0.5185, 0.7574], ["O", 0.8222, 0.155, 0.6235], ["Hf", 0.3485, 0.5294, 0.9341], ["O", 0.4164, 0.0182, 0.794], ["O", 0.6505, 0.3081, 0.737], ["O", 0.4048, 0.4915, 0.7872], ["O", 0.989, 0.6381, 0.7683], ["O", 0.9941, 0.9891, 0.6293], ["Hf", 0.5836, 0.1505, 0.7672], ["Ho", 0.3359, 0.9879, 0.935], ["O", 0.8366, 0.1673, 0.9621], ["O", 0.1987, 0.9766, 0.8507], ["Ho", 0.856, 0.108, 0.8745], ["Ho", 0.43, 0.5632, 0.7057], ["O", 0.5984, 0.7328, 0.6778], ["Hf", 0.711, 0.2863, 0.8272], ["O", 0.5132, 0.6664, 0.9122], ["O", 0.143, 0.3413, 0.628], ["O", 0.3861, 0.292, 0.7497], ["O", 0.6576, 0.3171, 0.9614], ["O", 0.5727, 0.5956, 0.7415], ["O", 0.7294, 0.1042, 0.7401], ["Hf", 0.1691, 0.1654, 0.9347], ["O", 0.2822, 0.71, 0.7717], ["Ho", 0.5119, 0.8442, 0.8887], ["O", 0.815, 0.6359, 0.6258], ["Ho", 0.8801, 0.1237, 0.7741], ["O", 0.3268, 0.171, 0.9605], ["O", 0.3313, 0.665, 0.623], ["O", 0.6982, 0.0225, 0.9134], ["Ho", 0.2287, 0.8726, 0.7688], ["O", 0.7344, 0.175, 0.7955], ["O", 0.0063, 0.0303, 0.9625], ["Hf", 0.4495, 0.6832, 0.7654], ["O", 0.51, 0.5171, 0.9588], ["O", 0.9003, 0.8029, 0.8407], ["O", 0.4194, 0.029, 0.7376], ["O", 0.8382, 0.8516, 0.913], ["O", 0.4797, 0.7818, 0.7275], ["Ho", 0.0775, 0.0082, 0.7143], ["O", 0.0633, 0.1344, 0.7463], ["Ho", 0.7914, 0.7667, 0.6575], ["Ho", 0.0187, 0.8771, 0.8817], ["O", 0.805, 0.1132, 0.6821], ["O", 0.432, 0.3828, 0.6879], ["O", 0.173, 0.017, 0.9135], ["O", 0.5189, 0.0193, 0.9618], ["O", 0.3364, 0.175, 0.6258], ["Ho", 0.8021, 0.288, 0.7083], ["O", 0.1633, 0.4916, 0.9158], ["O", 0.408, 0.8641, 0.8525], ["O", 0.0147, 0.0654, 0.8613], ["O", 0.9961, 0.6685, 0.8962], ["O", 0.1674, 0.3349, 0.9611], ["Ho", 0.4606, 0.2295, 0.7121], ["O", 0.1238, 0.8316, 0.7244], ["O", 0.8167, 0.6599, 0.961], ["O", 0.6756, 0.3332, 0.6256], ["O", 0.69, 0.912, 0.8594], ["O", 0.9364, 0.3872, 0.667], ["Hf", 0.49, 0.7895, 0.6486], ["Ho", 0.9161, 0.6478, 0.7254], ["Hf", 0.8434, 0.4877, 0.6485], ["O", 0.9939, 0.1665, 0.9171], ["Hf", 0.3784, 0.0025, 0.8361], ["O", 0.8409, 0.6081, 0.6797], ["Ho", 0.3458, 0.8638, 0.7048], ["Hf", 0.5587, 0.465, 0.7733], ["O", 0.6048, 0.3188, 0.791], ["Ho", 0.1553, 0.5209, 0.6488], ["Hf", 0.0062, 0.3445, 0.9381]]}, "definitions": "The barrier for holes is the channel's valence edge less the insulator's, and that for electrons is the insulator's conduction edge less the channel's. By our own rule, the glass's valence edge passes over one filled level for every 20 anions, which in oxides usually puts it 0.2 to 0.7 eV under the highest, and with nitrogen can put it further. Its conduction edge passes over up to as many empty levels that are spread over fewer than ten atoms.", "run_times": ["r²SCAN and HSE06 on the channel's crystal in our DFT code (4 atoms): 11 s on 16 vCPUs (Intel Xeon).", "melt, quench and vibrations of the glass with PET-MAD, 6 runs (100 atoms): 1,640 to 2,567 s each on 4 vCPUs (AMD EPYC).", "r²SCAN relaxation of the glass in our DFT code, 6 runs (100 atoms): 196 to 1,130 s each on 16 vCPUs (Intel Xeon).", "levels of the glass in our DFT code, once with HSE06 and twice with dielectric-dependent PBE0, 6 runs (100 atoms): 489 to 712 s each on 16 vCPUs (AMD EPYC, Intel Xeon).", "melt and quench of the insulator on the channel with PET-MAD, 10 runs (285 atoms): 786 to 1,831 s each on 16 vCPUs (AMD EPYC, Intel Xeon).", "r²SCAN relaxation of the stack in our DFT code, 10 runs (375 atoms): 547 to 1,899 s each on 16 vCPUs (AMD EPYC, Intel Xeon)."]}